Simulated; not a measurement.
{"formula": "WMo", "space_group": "Cmmm", "property": "Bader charges", "method": {"name": "r²SCAN, with Bader's analysis of the density", "program": "our DFT code", "known_error": "In our tests on over 100 crystals, our DFT code's and VASP's mean charges of an element differed by 0.01 e in the median, and by about 0.3 e at most, in perchlorates, where our DFT code's match a calculation with all the electrons."}, "notes": ["A Bader charge is not an oxidation state: in a salt it's usually smaller, and in an alloy it also counts how the atoms share the space.", "Our own script averages the atoms' charges, and gives any maximum of the density on a bond between two like atoms of a non-metal or metalloid to those atoms.", "Electrons between the atoms, as in an electride, count as an atom's unless the density has a maximum there.", "The values leave out spin–orbit coupling."], "values": {"mean_charges_e": {"W": -0.11, "Mo": 0.11}, "mean_basin_volumes_Å3": {"W": 16.5, "Mo": 15.1}}, "structure": {"cell": {"a": 3.159, "b": 4.471, "c": 4.468}, "sites": [["W", "2a", 0, 0, 0], ["Mo", "2c", 0.5, 0, 0.5]], "relaxed_in": "r²SCAN", "starting_structure": "a calculated one from the Materials Project"}, "ground_state": {"method": "r²SCAN", "program": "our DFT code", "energy_above_hull_meV_per_atom": 7, "magnetic_order": "none"}, "notes_on_the_results": {"notes": ["The remaining notes are on the crystal's structure and ground state.", "The crystal lies 7 meV per atom above another structure of this formula, one from OQMD in space group Pm-3m."]}, "run_times": {"this_property": ["Our DFT code, r²SCAN single point with Bader charges (2 atoms, 6,912 k-points): 22 s on 4 vCPUs (AMD EPYC)."]}}